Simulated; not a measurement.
{"formula": "Co2Ti3Nb(PO4)6", "space_group": "R3", "property": "magnetic ground state among collinear orders", "method": {"name": "r²SCAN+U (U = 2.3 eV on Co and 1.4 eV on Ti)", "program": "dft", "known_error": "On oxides and halides with a U in our tests, it told rightly whether a magnet has a net moment or is an antiferromagnet in 158 of 184, missed measured ordered moments by 0.3 μB on average, and gave an order to 10 of 11 that really have none. Its competing phases and elements may have used any of our builds. Put on one zero, their energies agreed within 0.13 meV per atom in nine of ten, but about one magnetic run in fifty ended in another state."}, "notes": ["The moments are spins alone, and a site's is that within a sphere whose radius is about 0.4 of its atom's shortest bond.", "A label such as Co1 counts that element's sites, in the structure's order.", "In our tests on oxides, the gap in r²SCAN with a U missed measured ones by 0.5 eV on average, and was about as often too wide as too narrow."], "caution": "Some of these results are doubtful; see the notes after them.", "structure": {"cell": {"a": 8.703, "c": 20.484}, "sites": [["Co", "3a", 0, 0, -0.0095], ["Co", "3a", 0, 0, 0.4941], ["Ti", "3a", 0, 0, 0.136], ["Ti", "3a", 0, 0, 0.3557], ["Ti", "3a", 0, 0, 0.6352], ["Nb", "3a", 0, 0, 0.8556], ["P", "9b", 0.0032, 0.2968, 0.7435], ["P", "9b", 0.007, 0.7155, 0.2449], ["O", "9b", -0.0091, 0.8104, 0.1846], ["O", "9b", 0.0132, 0.1957, 0.8043], ["O", "9b", 0.0063, 0.8075, 0.3069], ["O", "9b", 0.0213, 0.191, 0.4207], ["O", "9b", 0.0146, 0.8242, 0.9159], ["O", "9b", 0.1342, 0.4688, 0.3491], ["O", "9b", 0.167, 0.4848, 0.7396], ["O", "9b", 0.171, 0.6961, 0.235]], "relaxed_in": "r²SCAN+U (U = 2.3 eV on Co and 1.4 eV on Ti)", "starting_structure": "a calculated one from the Materials Project"}, "values": {"magnetic_order": "antiferromagnetic", "kind_of_order_is_decided_in_this_method": false, "net_moment_μB_per_formula_unit": 0.0, "site_moments_μB": {"Co1": [2.2, -2.2], "Co2": [2.58, -2.58], "Ti1": [0.04, -0.04], "Ti2": [0.62, -0.62], "Ti3": [0.65, -0.65], "Nb": [0.15, -0.15]}, "list_of_orders": [{"order": "the ground state's order (spins opposed in none of the Co1–Co2 pairs at 6.03 Å and all at 6.12 Å)", "energy_meV_per_magnetic_atom": -1.4}, {"order": "spins opposed in 2/3 of the Co1–Co2 pairs at 6.03 Å and 1/3 at 6.12 Å", "energy_meV_per_magnetic_atom": -1.1}, {"order": "spins opposed in 1/3 of the Co1–Co2 pairs at 6.03 Å and 1/3 at 6.12 Å", "energy_meV_per_magnetic_atom": -0.9}, {"order": "spins opposed in all of the Co1–Co2 pairs at 6.03 Å and all at 6.12 Å", "energy_meV_per_magnetic_atom": -0.4}, {"order": "parallel spins on Co1 and Co2 with Ti2 and Ti3 opposed", "energy_meV_per_magnetic_atom": 0}]}, "ground_state": {"method": "r²SCAN+U", "program": "dft", "energy_above_hull_meV_per_atom": 42}, "notes_on_the_results": {"notes": ["By their coarse meshes of k-points, the list's energies can be several meV off.", "The lowest calculated mixture of competing phases rests on the fitted energy of Co, with which that metal's compounds are usually off by 0.1 eV for each of its atoms, and seldom by over 0.3. Alloys and other metal-rich compounds of Co are left out in r²SCAN+U, and one of them might lower the mixture.", "The magnetic order is undecided, since the lowest states are too close to rank with confidence. One of them has a net moment of 1.0 μB per formula unit, and the values are for another. Spins are opposed in all of the Co2–Ti2 pairs at 2.84 Å and in all of the Co2–Ti3 pairs at 2.89 Å.", "This is the lowest state found from ten collinear starts. The list's distances and energies, per magnetic atom, are from rougher runs with fewer k-points, on the structure relaxed from parallel spins. With the full k-points, and relaxed only where that promised a gain, this state lies 1.4 meV per magnetic atom below the state whose large Co spins are parallel. Relaxing this order promised next to no gain, so its structure is the one to which the parallel start relaxed. In the rougher runs, an opposed order at +0.3 meV per magnetic atom has a gap in r²SCAN+U that is 0.14 eV wider than parallel spins'. The list leaves out further states, from 0.0 up. The atoms that count as magnetic here are all of the Co and 2/3 of the Ti.", "The electrons with a U may settle in several states, and this is the lowest that a search found in this cell."]}}